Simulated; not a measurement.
{"formula": "SrCa2Au6", "space_group": "Immm", "property": "plasma frequency and Fermi velocity", "method": {"name": "r²SCAN", "program": "The DFT code and BoltzTraP2 26.3.1", "known_error": "In our tests on 28 metals, its plasma frequencies missed the measured ones by 13% in the median and were mostly too high, most of all in the magnets Fe and FeSn, at 1.7 and 2.6 times the measured."}, "notes": ["BoltzTraP2 interpolated the bands from 1151 irreducible k-points. The sums over the Fermi surface are at 300 K, without spin–orbit coupling. The plasma frequency is Drude's, unscreened. All electrons are taken to have one mean free path λ, which isn't calculated. Correlations that make electrons heavier are left out."], "values": {"plasma_frequency_eV": 4.32, "rms_fermi_velocity_1e5_m_per_s": 7.56, "resistivity_times_mean_free_path_1e-16_ohm_m2": 21.4, "lowest_plasma_frequency_eV": 3.92, "highest_plasma_frequency_eV": 4.55, "resistivity_times_mean_free_path_along_best_axis_1e-16_ohm_m2": 19.6, "resistivity_times_mean_free_path_along_worst_axis_1e-16_ohm_m2": 24.9}, "structure": {"cell": {"a": 3.809, "b": 7.771, "c": 14.403}, "sites": [["Sr", "2a", 0, 0, 0], ["Ca", "4j", 0.5, 0, 0.3599], ["Au", "4h", 0, 0.1784, 0.5], ["Au", "8l", 0, 0.3102, 0.3215]], "relaxed_in": "r²SCAN", "starting_structure": "a calculated one from the Alexandria database"}, "ground_state": {"method": "r²SCAN", "program": "dft", "energy_above_hull_meV_per_atom": 68, "magnetic_order": "none"}, "notes_on_the_results": {"notes": ["The plasma frequency is 4.55 eV along b, 4.45 along c and 3.92 along a, with a root mean square of 4.32. On their own k-mesh, these sums have 0.30 states per eV and atom at the Fermi level.", "The resistivity times λ is 19.6 × 10⁻¹⁶ Ω m² along b, 20.2 along c and 24.9 along a, with a harmonic mean of 21.4."]}, "run_times": {"this_property": ["r²SCAN single point with band energies, 7 runs (9 atoms, 225 k-points): from 12 s (bands at 77 k-points) to 33 s (bands at 1,151 k-points) on 16 vCPUs (AMD EPYC), summing to 2.7 min.", "BoltzTraP2, band interpolation and Boltzmann transport, 4 runs (9 atoms, 3 bands): from 6 s (77 irreducible k-points) to 10 s (1,151 irreducible k-points) on 4 vCPUs (AMD EPYC), summing to 29 s.", "Together these used 46 vCPU-minutes."]}}